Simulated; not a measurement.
{"formula": "CuAsSe2", "space_group": "Pnma", "property": "relaxed structure and formation energy", "method": {"name": "r²SCAN+rVV10", "program": "dft", "known_error": "On layered crystals in our tests, it missed measured formation enthalpies by 0.08 eV per atom and volumes by 1.9% on average. Its competing phases and elements may have used any of our builds. Put on one zero, their energies agreed within 0.13 meV per atom in nine of ten, but about one magnetic run in fifty ended in another state."}, "notes": ["The hull is built from a list of measured and predicted phases of these elements, in the same method. Most of those were relaxed by a learned potential and then loosely by DFT, which in a few left the potential's cell as it was.", "In our tests the cohesive energies of 22 transition metals missed by 0.4 eV per atom on average, and a compound carries its elements' errors in proportion.", "A label such as Se1 counts that element's sites, in the structure's order.", "The formation energy is relative to fcc Cu, grey As and trigonal Se.", "r²SCAN+rVV10 puts Cu's and Ag's filled d levels too high, so such a compound's gap is typically 0.6 to 1.1 eV too narrow, and can close."], "caution": "Some of these results are doubtful; see the notes after them.", "values": {"formation_energy_eV_per_atom": -0.14, "energy_above_hull_meV_per_atom": 23, "cohesive_energy_eV_per_atom": 3.29, "band_gap_eV": 0.33, "gap_is_direct": false, "least_direct_gap_eV": 0.38, "density_g_per_cm3": 5.66, "volume_Å3_per_atom": 21.74, "magnetic_order": "none", "dimensions_of_bonding": 2, "is_polar": false, "nearest_neighbours_Å": {"Cu–Se": 2.37, "As–Se": 2.4}, "neighbours": {"Cu": "4 Se (1 at 2.37 and 3 at 2.38 Å) [CuSe₄ tetrahedron]", "As": "3 Se (1 at 2.40 and 2 at 2.56 Å) [AsSe₃ trigonal pyramid]", "Se1": "2 Cu at 2.38 Å and 1 As at 2.40 Å", "Se2": "2 Cu at 2.37 and 2.38 Å and 2 As at 2.56 Å"}, "shortest_distances_of_other_pairs_Å": {"Cu–Cu": 3.81}, "lowest_mixture_of_other_formulas": [{"formula": "Cu3AsSe4", "space_group": "I-42m", "share_of_atoms": 0.5, "formation_energy_eV_per_atom": -0.18, "structure_is_from": "the Materials Project"}, {"formula": "As2Se3", "space_group": "P2_1/c", "share_of_atoms": 0.312, "formation_energy_eV_per_atom": -0.137, "structure_is_from": "the Materials Project"}, {"formula": "CuAsSe", "space_group": "Pnma", "share_of_atoms": 0.188, "formation_energy_eV_per_atom": -0.159, "structure_is_from": "the Materials Project"}], "energy_above_that_mixture_meV_per_atom": 23}, "measured": ["Measured on CuAsSe2 (phase not stated): formation enthalpy -73.8 kJ/mol (298 K, EMF)."], "structure": {"cell": {"a": 6.182, "b": 3.814, "c": 14.755}, "sites": [["Cu", "4c", 0.2391, 0.25, 0.173], ["As", "4c", 0.2504, 0.25, 0.9332], ["Se", "4c", 0.1338, 0.25, 0.5927], ["Se", "4c", 0.3565, 0.25, 0.3269]], "relaxed_in": "r²SCAN+rVV10", "before_relaxation": {"source": "a calculated one from the Open Quantum Materials Database", "space_group": "Pnma", "cell": {"a": 6.303, "b": 3.887, "c": 14.792}, "sites": [["Cu", "4c", 0.2455, 0.25, 0.1742], ["As", "4c", 0.2504, 0.25, 0.9362], ["Se", "4c", 0.1314, 0.25, 0.5925], ["Se", "4c", 0.3623, 0.25, 0.3298]]}}, "notes_on_the_results": {"notes": ["DFT reaches this structure both by itself and after a learned potential has taken the relaxation's first steps. No distortion of lower symmetry was looked for, except any that an order of spins or orbitals brings, so the crystal may be unstable against one.", "With a gap as narrow as this crystal's, r²SCAN+rVV10 can put the wrong valley lowest, as it does in Ge.", "Through its 4 Se, Cu shares corners with 4 Cu (Cu–Se–Cu 107 to 108°) and 6 As. Through its 3 Se, As shares corners with 6 Cu and 2 As (As–Se–As 97°).", "The strongest bonds, judged by their lengths, form layers, and the shortest contact between those is As–Se at 3.11 Å.", "The CuAsSe in the mixture lies 3 meV per atom below a measured form, which is in space group Pbcn (COD 1528199).", "Learned potentials relaxed some other structures of this formula and put them higher, and DFT didn't calculate them. The nearest are in space groups R3m and P-4m2, and are estimated to lie about 145 and 155 meV per atom higher.", "The relaxed crystal is itself among the listed phases, one built by analogy with a form of CuSbSe₂.", "No moments survive from a start with parallel spins.", "The band gap is indirect, from a point near k = (0.18, 0, 0) to a point near k = (0.4, 0, 0). At their nearest, the two edges' k-points lie 0.22 Å⁻¹ apart. The least direct gap lies at a point near k = (0.2, 0, 0). Here k is in the reciprocal axes of the conventional cell."]}, "run_times": {"relaxation_and_ground_state": ["The learned potential PET-MAD, first guess at the structure, which DFT may not use (16 atoms): 13 s on 4 vCPUs (Intel Xeon).", "r²SCAN+rVV10 single point, 2 runs (16 atoms, 24 k-points, spin-polarised): 30 to 31 s each on 4 vCPUs (AMD EPYC).", "r²SCAN+rVV10 single point, 2 runs (16 atoms, 128 k-points): 11 to 12 s each on 16 vCPUs (AMD EPYC).", "r²SCAN+rVV10 relaxation, 4 runs (16 atoms): from 15 s (24 k-points, 6 steps) to 24 s (48 k-points, 9 steps) on 16 vCPUs (AMD EPYC), summing to 75 s.", "r²SCAN+rVV10 single point with band energies, 2 runs (16 atoms, 80 k-points): 14 s (bands at 22 k-points) and 19 s (bands at 103 k-points) on 16 vCPUs (AMD EPYC).", "Together these used 40 vCPU-minutes."]}}